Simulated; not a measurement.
{"formula": "Cr3GaN", "space_group": "P-4m2", "property": "phonon-limited electrical resistivity", "method": {"name": "An attempt at harmonic phonons and their coupling to the electrons by linear response in r²SCAN, without spin–orbit coupling, and then at the Boltzmann equation, whose result our own script scales to the converged plasma energy", "program": "dft", "known_error": "In our tests it gave 0.35 to 1.6 times the measured resistivities of 37 compounds, and typically 0.85 times."}, "notes": ["Spin fluctuations are left out, and if they are strong here they would add to the resistivity.", "The remaining notes are on the crystal's structure and ground state.", "A non-collinear magnetic order, of which none was calculated, may be lower.", "r²SCAN can give a metal moments that are too large, or that the real one lacks, and can choose the wrong order."], "caution": "Some of these results are doubtful; see the notes after them.", "values": {"resistivity_300K_microohm_cm": null}, "structure": {"cell": {"a": 3.977, "c": 3.963}, "sites": [["Cr", "1a", 0, 0, 0], ["Cr", "2g", 0, 0.5, 0.4449], ["Ga", "1b", 0.5, 0.5, 0], ["N", "1d", 0, 0, 0.5]], "relaxed_in": "r²SCAN", "starting_structure": "a calculated one from the Materials Project"}, "ground_state": {"method": "r²SCAN", "program": "dft", "energy_above_hull_meV_per_atom": 45, "magnetic_order": "antiferromagnetic"}, "notes_on_the_results": {"notes": ["No value is given. The ground state has moments, which a run in PBEsol didn't keep, and this calculation is of the crystal without them.", "The run's numbers follow all the same. They may be far off.", "The DFT code relaxed the crystal again in r²SCAN, where its volume is 12.9% smaller, its atoms move by up to 0.22 Å and its space group becomes Pm-3m. Linear response gave its harmonic phonons and their coupling to the electrons, on a mesh that stands for a supercell 11 Å wide. The electrons' smearing of 0.4 eV, with which the phonons were calculated, can hide a weak charge-density wave. For the sums over the Fermi surface, the phonons and their coupling were interpolated onto a much denser mesh.", "By the Boltzmann equation, phonons give a perfect crystal 40.4 μΩ cm at 300 K.", "Carriers, in r²SCAN: a plasma energy of 4.25 eV, 1.06 states per eV per atom at the Fermi level, and a root mean square speed of 0.27 × 10⁶ m/s. The density of states is averaged over much less than 0.1 eV, and a mean over that range differs from it.", "Scattering: λ = 0.82, and λ_tr = 0.76 with each collision counted by how much it turns the current. Half of λ_tr comes from phonons under 22.5 meV. The lifetime, by Drude's formula, is 6.70 fs.", "In μΩ cm, the resistivity is 1207 λ_tr over the square of the plasma energy in eV, times 0.87 for how fully 300 K excites the phonons, and times 0.92 for the rest: the current favours the states that scatter least, and the bands change within kT of the Fermi level. With only the temperature and the phonons' excitation changed, as in Ziman's formula, it rises by 0.411% per K at 300 K, and falls to 4.30 μΩ cm at 77 K, where that formula errs high. Half of the resistivity at 77 K comes from phonons under 19.5 meV.", "The mean free path, weighted by the current, is 2.61 nm. That is so short that a real crystal's resistivity would begin to saturate, below this value. A square wire 8 nm wide along an edge of the cubic cell would have 52.3 μΩ cm, if its walls scatter every electron diffusely. Wires in other directions may differ: in our two tests on cubic metals, they gave up to 7% more in NiAl, and about twice as much in ReO₃.", "By Drude's formula, the resistivity is scaled from the plasma energy on the Fermi surface's mesh to the converged one. The mean free path isn't scaled, and its change with the mesh isn't given. With an eighth of the points on the mesh for the Fermi surface, the resistivity comes out within 1%, and the wire's differs by under 1%. The full mesh's density of states is within 3% of the converged one. The phonons' own mesh wasn't refined. The phonons were calculated directly at none of the wavevectors that would double the primitive cell, so an instability there could be missed.", "The remaining notes are on the crystal's structure and ground state.", "The crystal's relaxation began in space group Pm-3m with 5 atoms in the primitive cell, and didn't keep that symmetry."]}, "run_times": {"this_property": ["r²SCAN single point (5 atoms, 128 k-points): 4 s on 4 vCPUs (AMD EPYC).", "r²SCAN relaxation, 2 runs (5 atoms): 13 s (1,458 k-points, 4 steps) and 15 s (588 k-points, 6 steps) on 4 vCPUs (AMD EPYC).", "r²SCAN DFPT electron–phonon coupling with its ground state, Boltzmann resistivity and Eliashberg equations (5 atoms, 9×9×9 k-mesh, 3×3×3 q-mesh, 22×22×22 fine k- and q-mesh): 21 min on 16 vCPUs (AMD EPYC).", "Together these used 5.6 vCPU-hours."]}}